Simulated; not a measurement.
{"formula": "La2Ti2O7", "space_group": "P2_1", "property": "Seebeck coefficient against doping and temperature", "of": {"carriers": "holes"}, "method": {"name": "Boltzmann equation at a constant relaxation time, on r²SCAN's bands with spin–orbit coupling", "program": "The DFT code and BoltzTraP2 26.3.1", "known_error": "In our only tests with gaps over 1 eV in r²SCAN, on three oxides and TiCoSb, whose gaps reach 2.2 eV, it fell short of all 14 measured coefficients, typically by a third. Our checks add no k-points between the lines that a note describes, so a value can occasionally be off by several times what they show, above all where many bands cross near an edge, as in a supercell."}, "notes": ["Each mass is that of one parabolic band with as many holes and the same conductivity or Seebeck coefficient.", "The values without an axis are for grains of all orientations side by side. In so low a symmetry the axes are the conductivity's principal ones, which are found anew at each doping and temperature.", "While one sign of carrier conducts, the coefficient depends on how the relaxation time changes with energy, and not on its length. The second set of values has scattering in proportion to the density of states, which in doped crystals missed measurements by more, nearly always falling short, and sometimes had the wrong sign.", "Doping only moves the Fermi level in the static crystal's bands, which is crude at 10²¹ per cm³. Phonon drag and polarons are left out, and whether the crystal can be so doped or so heated isn't calculated.", "The remaining notes are on the crystal's structure and ground state.", "In a wide-gap oxide of Ti, V, Nb, Ta, Mo or W, the gap in r²SCAN is typically 0 to 15% below the measured edge of absorption, by our tests."], "caution": "Some of these results are doubtful; see the notes after them.", "structure": {"cell": {"a": 7.784, "b": 5.564, "c": 13.078, "beta": 98.57}, "sites": [["La", "2a", 0.1474, 0, 0.0819], ["La", "2a", 0.2267, 0.5906, 0.4026], ["La", "2a", 0.2792, 0.0963, 0.6148], ["La", "2a", 0.3505, 0.5429, 0.8894], ["Ti", "2a", 0.0318, 0.5845, 0.6193], ["Ti", "2a", 0.0775, 0.0533, 0.8225], ["Ti", "2a", 0.4168, 0.5491, 0.1741], ["Ti", "2a", 0.4726, 0.0858, 0.379], ["O", "2a", 0.0334, 0.3308, 0.5178], ["O", "2a", 0.0297, 0.8959, 0.686], ["O", "2a", 0.0864, 0.7929, 0.9076], ["O", "2a", 0.1033, 0.3861, 0.7266], ["O", "2a", 0.1216, 0.2734, 0.9303], ["O", "2a", 0.1741, 0.6319, 0.1952], ["O", "2a", 0.2233, 0.0508, 0.3924], ["O", "2a", 0.2733, 0.6612, 0.5932], ["O", "2a", 0.3274, 0.0217, 0.8084], ["O", "2a", 0.3834, 0.2782, 0.1028], ["O", "2a", 0.4033, 0.7633, 0.0611], ["O", "2a", 0.4381, 0.4001, 0.3154], ["O", "2a", 0.476, 0.3302, 0.5197], ["O", "2a", 0.4897, 0.8919, 0.2704]], "relaxed_in": "r²SCAN", "starting_structure": "a measured one from the Crystallography Open Database"}, "values": {"net_doping_per_cm3": [1e+18, 1e+19, 1e+20, 1e+21], "seebeck_coefficient_microvolt_per_K": {"300 K": [698, 500, 304, 121], "600 K": [780, 581, 383, 189], "900 K": [825, 626, 428, 232]}, "seebeck_coefficient_with_scattering_by_density_of_states_microvolt_per_K": {"300 K": [630, 432, 236, 62], "600 K": [729, 531, 333, 142], "900 K": [782, 584, 386, 191]}, "seebeck_coefficient_by_axis_microvolt_per_K": {"best conducting": {"300 K": [702, 504, 307, 117], "600 K": [774, 575, 377, 181], "900 K": [836, 638, 439, 242]}, "second": {"300 K": [718, 520, 324, 144], "600 K": [797, 599, 401, 206], "900 K": [818, 620, 422, 225]}, "third": {"300 K": [669, 471, 274, 93], "600 K": [760, 562, 364, 173], "900 K": [null, null, null, null]}}, "conductivity_over_relaxation_time_1e18_per_ohm_m_s": {"300 K": [0.0041, 0.04, 0.39, 2.8], "600 K": [0.002, 0.02, 0.2, 1.7], "900 K": [0.0013, 0.013, 0.13, 1.2]}, "conductivity_over_relaxation_time_by_axis_1e18_per_ohm_m_s": {"best conducting": {"300 K": [0.0049, 0.049, 0.47, 3.6], "600 K": [0.0024, 0.024, 0.24, 2.0], "900 K": [0.0016, 0.016, 0.16, 1.5]}, "second": {"300 K": [0.0039, 0.039, 0.38, 3.0], "600 K": [0.0023, 0.023, 0.22, 2.0], "900 K": [0.0015, 0.015, 0.15, 1.4]}, "third": {"300 K": [0.0034, 0.034, 0.32, 1.9], "600 K": [0.0014, 0.014, 0.13, 1.1], "900 K": [null, null, null, null]}}, "fermi_level_below_the_valence_band_top_eV": {"300 K": [-0.16, -0.1, -0.04, 0.03], "600 K": [-0.38, -0.26, -0.14, -0.01], "900 K": [-0.62, -0.44, -0.26, -0.08]}, "conductivity_mass_in_electron_masses": {"300 K": [6.9, 7.0, 7.3, 10], "600 K": [14, 14, 14, 17], "900 K": [21, 21, 21, 23]}, "seebeck_mass_in_electron_masses": {"300 K": [4.9, 4.9, 4.9, 4.6], "600 K": [4.6, 4.6, 4.6, 4.4], "900 K": [4.3, 4.3, 4.3, 4.2]}, "highest_power_factor_over_relaxation_time_1e10_W_per_m_K2_s": {"300 K": 5.0, "600 K": 6.1, "900 K": 6.5}, "doping_at_that_power_factor_per_cm3": {"300 K": 4e+20, "600 K": 1e+21, "900 K": 1e+21}, "seebeck_coefficient_at_that_power_factor_microvolt_per_K": {"300 K": 185, "600 K": 192, "900 K": 232}, "gap_of_these_bands_eV": 3.31}, "ground_state": {"method": "r²SCAN", "program": "dft", "energy_above_hull_meV_per_atom": 0, "magnetic_order": "none"}, "notes_on_the_results": {"notes": ["The holes are so heavy that they may hop rather than move in bands, which the calculation assumes.", "The bands have a gap of 3.31 eV, against a gap of 3.31 eV without spin–orbit coupling. r²SCAN puts empty f bands too low and filled ones too high, so these results would be unreliable if the narrow f bands of La lay near a band edge, which this calculation doesn't tell.", "The sums count the calculated bands' states within 1.2 eV of the band edges, with BoltzTraP2's limit on the Fermi function's argument (fd._FD_XMAX) set to 60. For the second set, our script finds the mean squared velocity at each energy in bins of 0.005 meV, on up to eight randomly shifted k-meshes.", "BoltzTraP2 interpolated the bands from 328 k-points that symmetry leaves distinct, and misses further points near the edges by about 2 meV. The crystal's lattice planes lie up to 12.9 Å apart, so each k-point near a band edge was put on a line of 16 across the zone, at right angles to those planes. As a check, the sums were repeated with lines of half as many, and with a Fourier series that is smoother from one line to the next, each time with other random shifts. That changes the given tables of Seebeck coefficients and conductivities by 5% or less, with a coefficient's size taken as at least 86 μV/K and at most 500. Any that it changes by over 5%, or doesn't give, is null, as is an axis's coefficient wherever its conductivity is. So is any mass or power factor that rests on one, or itself changes by over 10%, or whose best doping isn't settled.", "The highest power factor is sought among the dopings of 10¹⁷ to 10²¹ per cm³ that give the coefficient the carriers' own sign, and leave the Fermi level within 0.5 eV of the gap. At 900 K it is still rising at one of those limits."]}, "run_times": {"this_property": ["r²SCAN+SOC single point with band energies, 2 runs (44 atoms, 18 k-points): 1.8 min (bands at 28 k-points) and 3.1 min (bands at 55 k-points) on 16 vCPUs (AMD EPYC).", "r²SCAN+SOC single point with band energies, 3 runs (44 atoms, 18 k-points, bands at 93 k-points): 12 to 22 min each on 16 vCPUs (Intel Xeon), summing to 49 min.", "BoltzTraP2, band interpolation and Boltzmann transport, 3 runs (44 atoms, 90 bands): from 65 s (168 irreducible k-points) to 81 s (328 irreducible k-points) on 4 vCPUs, summing to 3.7 min.", "Together these used 15 vCPU-hours."]}}